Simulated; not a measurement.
{"formula": "Ti4CuZn5", "space_group": "P4/mmm", "property": "optical response and colour of a metal", "method": {"name": "r²SCAN", "program": "dft", "known_error": "In our tests on 21 metals, its reflectance near 633 nm missed the measured one by 4 percentage points in the median, but by 19 to 28 in copper, TiN and AuAl₂, and in an earlier test by 38 in VN."}, "notes": ["The spectrum is that of independent particles, without local fields or spin–orbit coupling. The free electrons' damping isn't calculated, but taken as 0.1 eV. The transitions between bands are smeared by 0.1 eV, and their lifetimes, which would smooth peaks and dips, are left out.", "A reflectance is a flat surface's at normal incidence, and the colour is that of its mirror reflection in daylight. They and ε are means over polarisations. The film is free-standing and has that mean ε, and the sunlight is AM1.5G. The sphere is far smaller than the wavelength, and a value for a range is a mean over photon energy. The dip is the lowest clear local minimum from 390 to 750 nm, and its place is only rough.", "These are the figures of the magnetic order that is given, and can change much with that order. The plasma energy and colour can be far off if the moments are false.", "The lowest plasmon is taken as the first energy at which ε₁ rises through zero with an ε₂ under 2, or under 5 if that zero is sharp. The strongest peak of energy loss can lie far higher. Over 8 eV ε₁ often grazes zero, so the plasmon can be many eV wide, and another zero could have counted. Its energy hasn't been tested against measurement.", "The remaining notes are on the crystal's structure and ground state.", "r²SCAN can give a metal moments that are too large, or that the real one lacks, and can choose the wrong order."], "caution": "The crystal's structure or ground state is in some doubt; see the notes after the results.", "values": {"unscreened_plasma_energy_of_free_electrons_eV": 4.63, "least_unscreened_plasma_energy_over_polarisations_eV": 3.22, "polarisation_of_plasmon_and_onset": "across c", "lowest_plasmon_eV": 14.93, "interband_onset_eV": null, "reflectance_percent": {"450 nm": 50, "550 nm": 49, "633 nm": 51, "650 nm": 52}, "permittivity_at_633_nm": {"ε1": -0.09, "ε2": 17}, "dip_in_reflectance": {"wavelength_nm": 520, "reflectance_percent": 48}, "interband_ε2": {"0.5 eV": 53, "0.75 eV": 36, "1 eV": 25, "1.25 eV": 21, "1.5 eV": 20, "2 eV": 16, "3 eV": 16, "5 eV": 8.7}, "plasmonic_quality_−ε1/ε2_at_633_nm": 0.01, "colour_CIELAB": {"L*": 76, "a*": 2, "b*": -1, "C*": 3}, "sunlight_absorbed_by_an_opaque_piece_percent": 42, "daylight_through_a_10_nm_film_percent": 27, "width_of_hyperbolic_range_eV": 0.0, "absorption_of_a_small_sphere_in_water_um2_per_um3": {"400 to 700 nm": 15, "700 to 1350 nm": 6.5}, "mean_interband_ε2_from_800_to_2500_nm": 29}, "structure": {"cell": {"a": 2.802, "c": 18.819}, "sites": [["Ti", "2g", 0, 0, 0.1893], ["Ti", "2g", 0, 0, 0.3967], ["Cu", "1a", 0, 0, 0], ["Zn", "1d", 0.5, 0.5, 0.5], ["Zn", "2h", 0.5, 0.5, 0.0844], ["Zn", "2h", 0.5, 0.5, 0.2926]], "relaxed_in": "r²SCAN", "starting_structure": "a calculated one from the Alexandria database"}, "ground_state": {"method": "r²SCAN", "program": "dft", "energy_above_hull_meV_per_atom": 22, "magnetic_order": "ferrimagnetic", "kind_of_order_is_decided_in_this_method": false}, "notes_on_the_results": {"notes": ["The free electrons' plasma energy is 4.63 eV (5.2 across c and 3.2 along c). The plasmon is given for light polarised across c, where the crystal conducts best. That polarisation's ε₁ first rises through zero at 2.05 eV, but with an ε₂ of 15 that is too damped to count as a plasmon. The lowest zero that is sharp, or has little loss, is the plasmon at 14.93 eV.", "Up to 8 eV, the mean ε₂ of the transitions between bands has a local peak of 11 at 5.2 eV. For light polarised across c, the ε₂ of the transitions between bands is already over 1 at 0.3 eV, the lowest energy that is looked at, so no onset is given. A clear window, in which it stays under 1 just above the plasmon, is looked for only where the plasmon lies under 5 eV.", "At 633 nm, by axis, ε is −0.86 + 16i across c and 1.5 + 19i along c.", "Between 0.5 and 5 eV, a small sphere of it in water absorbs with its most prominent peak at 4.38 eV, where its cross-section for each volume is 58 μm² per μm³ and ε is −0.82 + 7.0i for the polarisation that absorbs most. The sphere's plasmon needs ε₁ near −3.5 and a small ε₂.", "From 2.10 eV to 2.84 eV, ε₁ is negative for one polarisation and positive for another, and that is the widest of several such stretches. But to count as hyperbolic it has to be larger in size than ε₂ in both, and no such range is 0.05 eV wide. Within that stretch it comes nearest at 2.72 eV, where ε is 2.0 + 17i across c and −1.7 + 14i along c.", "The remaining notes are on the crystal's structure and ground state.", "The magnetic order is undecided, since the lowest states are too close to rank with confidence."]}, "run_times": {"this_property": ["r²SCAN single point with independent-particle optics (10 atoms, 676 k-points, 338-point k-mesh for the optics, 132 bands, k·p interpolation between the k-points, spin-polarised): 61 s on 16 vCPUs (AMD EPYC)."]}}